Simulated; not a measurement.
{"formula": "Rb3Sr2PtO6", "space_group": "C2/m", "property": "band gap", "method": {"name": "HSE06, without phonons or spin–orbit coupling", "program": "dft", "known_error": "In our one test on a magnet of a 4d or 5d metal HSE06's gap was about 2 eV wider than the measured one, and in 44 magnetic insulators of 3d metals it missed by 0.7 eV on average."}, "notes": ["Whether the gap is direct is judged in the zone of the magnetic cell, which is twice as large as the crystal's primitive cell and folds its bands.", "Spin–orbit coupling, which is left out, may change this gap.", "The remaining notes are on the crystal's structure and ground state.", "The magnetic orders were compared without spin–orbit coupling, which is strong on Pt, and can change which is lowest.", "r²SCAN can choose the wrong magnetic order, or give one to a crystal that really has none."], "caution": "Some of these results are doubtful; see the notes after them.", "structure": {"cell": {"a": 6.147, "b": 10.549, "c": 6.719, "beta": 108.33}, "sites": [["Rb", "2a", 0, 0, 0], ["Rb", "4g", 0, 0.3332, 0], ["Sr", "4h", 0, 0.1663, 0.5], ["Pt", "2d", 0, 0.5, 0.5], ["O", "4i", 0.2793, 0, 0.6836], ["O", "8j", 0.1981, 0.3625, 0.6792]], "relaxed_in": "r²SCAN", "starting_structure": "a calculated one from the Alexandria database"}, "values": {"band_gap_eV": 1.27, "gap_type": "direct", "least_direct_gap_eV": 1.27, "band_gap_with_spin_orbit_eV": null, "sizes_of_the_largest_moments_within_atomic_spheres_μB": {"Pt": 0.41, "O": 0.11}}, "ground_state": {"method": "r²SCAN", "program": "dft", "energy_above_hull_meV_per_atom": 62, "band_gap_eV": 0.16, "band_gap_with_spin_orbit_eV": 0.18, "magnetic_order": "antiferromagnetic"}, "notes_on_the_results": {"notes": ["HSE06 can hold up moments and open a false gap in a compound of a 4d or 5d metal that is really a metal, as many ruthenates and molybdates are.", "HSE06 with spin–orbit coupling isn't set up here for magnets. The change that the coupling makes in r²SCAN would leave a gap of 1.29 eV, but what it does to this partly filled shell there needn't hold in HSE06.", "The remaining notes are on the crystal's structure and ground state.", "Spin–orbit coupling takes the ground state's largest spin moment from 0.35 to 0.16 μB."]}, "run_times": {"this_property": ["HSE06 single point with band energies, 2 runs (24 atoms, 24 k-points, spin-polarised): 1.7 min (bands at 5 k-points) and 2.1 min (bands at 9 k-points) on 16 vCPUs (Intel Xeon)."]}}